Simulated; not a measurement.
{"material": "amorphous Ti₀.₉Sc₀.₁O₁.₉₅ on GaAs", "family": "amorphous insulators on silicon, germanium and other cubic channels", "design": {"channel": "GaAs", "host": "Ti", "guest": "Sc", "share": 0.1, "nitrogen": 0}, "what": "one periodic stack of amorphous Ti₀.₉Sc₀.₁O₁.₉₅ and GaAs(001), with two interfaces", "formula": "Ga48Sc4Ti40As40O98", "method": "A stack is periodic, with two abrupt interfaces on GaAs(001), and has no native oxide, interlayer, hydrogen or fixed charge. Both of the channel's faces end in Ga. The insulator has just enough extra anions to take the electrons of the faces' cut bonds. The insulator was melted and quenched between the faces by the learned potential PET-MAD, with every mass set to 25 u, under restraints that keep the channel whole, its back bonds free of anions, the anions apart and the film unpolarised. Then r²SCAN relaxed it for up to about eight steps at one k-point, with the channel's inner planes held, and lined up the two sides by the potentials at their atoms. The insulator's edges are medians over 6 cells of the glass alone, which PET-MAD quenched and r²SCAN relaxed. They are from PBE0 with 1/ε∞ of exact exchange, in one snapshot of PET-MAD's zero-point and 300 K vibrations. The channel's edges are HSE06's at r²SCAN's lattice, with the valence edge raised as spin–orbit coupling raises r²SCAN's. The code is our DFT code, but for the channel's lattice and spin–orbit shift and the glass's ε∞, which are VASP's.", "check_against_measurements": {"summary": "This method failed its check, against internal photoemission from one group on 12 channels and photoemission from seven groups on silicon. Between channels, a change in the insulator's conduction edge over the channel's valence edge was 0.68 eV off (root mean square), where 0.5 was allowed and predicting no change gives 0.70. A change of insulator was 0.69 eV off for electrons, against 0.64, and 0.87 for holes, against 0.92. Without silica, both were about twice as far off as predicting no change. Against internal photoemission, the conduction edges of insulators other than silica lay 0.5 eV too low on silicon, on average, and 0.5 eV too high on germanium. Barriers for holes were 0.7 eV too high on average, and Al₂O₃'s and HfO₂'s on silicon 0.9 to 2.3 eV too high. Nine of the alloy channels weren't compared, SiGe among them. The channel's gap, which the barrier for electrons subtracts, is unchecked, as are the density, the permittivity and the bonds.", "properties": {}}, "caveats": ["The potential feels no long-range field, and it sets where the ions near the interface end up, and so the interface's dipole. Melting eight pairs again in r²SCAN moved their mean barriers by up to 0.7 eV, and the standard errors leave that out.", "A stack has a gap if r²SCAN gives it over 0.3 eV at its one k-point. The others are averaged in, and the mean is unsound if they are the majority.", "By our own rule, a cell is partly crystallised if its cations' strongest Bragg peak is over half a perfect crystal's. Glassy ones have 0.15 to 0.4 of it, and some lie between.", "The hybrid's gaps of these glasses can miss those of real films by about 2 eV either way. Silica's is 9.9 eV against a measured 8.9 (Afanas'ev and Stesmans, 2000)."], "this_stack": {"electron_barrier_ev": 1.145, "hole_barrier_ev": 2.389, "r2scan_gap_at_one_k_point_ev": 1.787}, "mean_of_all_stacks": {"electron_barrier_ev": 0.654, "hole_barrier_ev": 2.881, "percent_with_a_gap": 100.0}, "partly_crystallised": false, "strongest_bragg_peak_of_the_cations": 0.242, "mean_atom_of_the_channel_faces": {"bonds_to_insulator_anions": 2.0, "bonds_to_insulator_cations": 0.188, "bonds_along_the_face": 0.0, "share_with_under_four_bonds": 0.062}, "largest_force_left_ev_angstrom": 0.076, "quench_ps": 15.0, "structure_from_learned_potential": {"lattice_angstrom": [[11.336, 0.0, 0.0], [0.0, 11.336, 0.0], [0.0, 0.0, 31.272]], "sites_fractional": [["Ga", 0.9975, 0.0207, 0.4471], ["Ga", 0.2106, 0.2341, 0.4556], ["Ga", 0.9733, 0.4787, 0.4596], ["Ga", 0.2787, 0.7667, 0.4451], ["Ga", 0.5309, 0.0278, 0.4462], ["Ga", 0.7559, 0.2644, 0.4624], ["Ga", 0.518, 0.5218, 0.4568], ["Ga", 0.7326, 0.7349, 0.4497], ["As", 0.111, 0.3751, 0.4094], ["As", 0.3678, 0.1306, 0.4118], ["As", 0.1224, 0.8759, 0.4094], ["As", 0.3737, 0.6121, 0.4062], ["As", 0.63, 0.382, 0.4125], ["As", 0.8648, 0.1378, 0.407], ["As", 0.6259, 0.8756, 0.4032], ["As", 0.8739, 0.6195, 0.4102], ["Ga", 0.9972, 0.2502, 0.3619], ["Ga", 0.252, 0.002, 0.3634], ["Ga", 0.9984, 0.7469, 0.3637], ["Ga", 0.2425, 0.4928, 0.3626], ["Ga", 0.5004, 0.2551, 0.366], ["Ga", 0.752, 0.0032, 0.3613], ["Ga", 0.4968, 0.7471, 0.3615], ["Ga", 0.7484, 0.4995, 0.3632], ["As", 0.125, 0.125, 0.3172], ["As", 0.375, 0.375, 0.3172], ["As", 0.125, 0.625, 0.3172], ["As", 0.375, 0.875, 0.3172], ["As", 0.625, 0.125, 0.3172], ["As", 0.875, 0.375, 0.3172], ["As", 0.625, 0.625, 0.3172], ["As", 0.875, 0.875, 0.3172], ["Ga", 0.0, 0.0, 0.2719], ["Ga", 0.25, 0.25, 0.2719], ["Ga", 0.0, 0.5, 0.2719], ["Ga", 0.25, 0.75, 0.2719], ["Ga", 0.5, 0.0, 0.2719], ["Ga", 0.75, 0.25, 0.2719], ["Ga", 0.5, 0.5, 0.2719], ["Ga", 0.75, 0.75, 0.2719], ["As", 0.125, 0.375, 0.2266], ["As", 0.375, 0.125, 0.2266], ["As", 0.125, 0.875, 0.2266], ["As", 0.375, 0.625, 0.2266], ["As", 0.625, 0.375, 0.2266], ["As", 0.875, 0.125, 0.2266], ["As", 0.625, 0.875, 0.2266], ["As", 0.875, 0.625, 0.2266], ["Ga", 0.0, 0.25, 0.1813], ["Ga", 0.25, 0.0, 0.1813], ["Ga", 0.0, 0.75, 0.1813], ["Ga", 0.25, 0.5, 0.1813], ["Ga", 0.5, 0.25, 0.1813], ["Ga", 0.75, 0.0, 0.1813], ["Ga", 0.5, 0.75, 0.1813], ["Ga", 0.75, 0.5, 0.1813], ["As", 0.125, 0.125, 0.1359], ["As", 0.375, 0.375, 0.1359], ["As", 0.125, 0.625, 0.1359], ["As", 0.375, 0.875, 0.1359], ["As", 0.625, 0.125, 0.1359], ["As", 0.875, 0.375, 0.1359], ["As", 0.625, 0.625, 0.1359], ["As", 0.875, 0.875, 0.1359], ["Ga", 0.9996, 0.0011, 0.09], ["Ga", 0.2468, 0.2512, 0.0895], ["Ga", 0.007, 0.4965, 0.0902], ["Ga", 0.2498, 0.7469, 0.0897], ["Ga", 0.497, 0.0055, 0.0909], ["Ga", 0.7479, 0.2493, 0.0913], ["Ga", 0.498, 0.5054, 0.0896], ["Ga", 0.7459, 0.753, 0.0911], ["As", 0.1272, 0.3727, 0.0409], ["As", 0.3755, 0.1304, 0.0444], ["As", 0.1241, 0.8743, 0.0444], ["As", 0.3722, 0.6264, 0.0416], ["As", 0.6236, 0.3747, 0.0472], ["As", 0.8726, 0.1274, 0.0444], ["As", 0.6167, 0.8786, 0.0457], ["As", 0.8795, 0.6284, 0.0491], ["Ga", 0.9818, 0.2615, 0.9973], ["Ga", 0.2671, 0.9865, 0.0027], ["Ga", 0.9854, 0.7591, 0.0011], ["Ga", 0.2792, 0.4721, 0.9956], ["Ga", 0.4876, 0.2706, 0.9991], ["Ga", 0.7571, 0.9876, 0.0028], ["Ga", 0.4789, 0.7743, 0.9985], ["Ga", 0.7752, 0.4809, 0.0097], ["O", 0.6354, 0.9905, 0.6847], ["Ti", 0.4459, 0.0976, 0.8428], ["Ti", 0.7778, 0.0797, 0.6998], ["Ti", 0.9579, 0.146, 0.8199], ["O", 0.9563, 0.0445, 0.7037], ["O", 0.4594, 0.0953, 0.72], ["O", 0.4141, 0.4087, 0.7793], ["O", 0.472, 0.599, 0.7147], ["Ti", 0.0141, 0.4432, 0.7796], ["Ti", 0.0705, 0.0451, 0.5331], ["O", 0.872, 0.3748, 0.4869], ["O", 0.1925, 0.1346, 0.5598], ["O", 0.4983, 0.181, 0.5523], ["O", 0.6733, 0.7805, 0.6596], ["O", 0.9757, 0.4708, 0.9065], ["Ti", 0.5172, 0.5455, 0.661], ["O", 0.1656, 0.7905, 0.8061], ["O", 0.1436, 0.9088, 0.7261], ["O", 0.3912, 0.3757, 0.9752], ["O", 0.8719, 0.4598, 0.6769], ["O", 0.5715, 0.8504, 0.7567], ["O", 0.5728, 0.1933, 0.9577], ["O", 0.3277, 0.1995, 0.8324], ["O", 0.3802, 0.8945, 0.7113], ["O", 0.5134, 0.7745, 0.559], ["O", 0.4658, 0.4502, 0.5049], ["Ti", 0.1815, 0.6283, 0.8082], ["O", 0.0579, 0.1556, 0.8643], ["O", 0.9615, 0.9549, 0.9037], ["Sc", 0.5749, 0.4555, 0.846], ["O", 0.2206, 0.6912, 0.6726], ["O", 0.1749, 0.4258, 0.8074], ["Ti", 0.8321, 0.8864, 0.9247], ["O", 0.4199, 0.6353, 0.6263], ["Ti", 0.3215, 0.9114, 0.9139], ["O", 0.9827, 0.97, 0.5793], ["Ti", 0.3607, 0.1415, 0.5794], ["O", 0.3964, 0.4194, 0.8655], ["O", 0.7397, 0.8163, 0.5012], ["O", 0.1684, 0.6175, 0.87], ["O", 0.974, 0.7468, 0.735], ["O", 0.3631, 0.9902, 0.5578], ["O", 0.3528, 0.6223, 0.822], ["O", 0.0174, 0.4118, 0.5675], ["O", 0.7602, 0.7638, 0.8994], ["O", 0.2563, 0.6031, 0.7527], ["Ti", 0.7548, 0.3834, 0.659], ["Ti", 0.3145, 0.3578, 0.8209], ["O", 0.6699, 0.5417, 0.6366], ["O", 0.0258, 0.1673, 0.9525], ["O", 0.7757, 0.2704, 0.9145], ["Ti", 0.1993, 0.526, 0.702], ["O", 0.384, 0.1487, 0.6381], ["O", 0.8784, 0.3791, 0.9809], ["O", 0.4654, 0.4029, 0.6501], ["O", 0.9775, 0.2832, 0.7939], ["Sc", 0.3497, 0.5931, 0.887], ["O", 0.8569, 0.4802, 0.7629], ["Ti", 0.1834, 0.9409, 0.8137], ["O", 0.0503, 0.5063, 0.7241], ["O", 0.9788, 0.1957, 0.5569], ["O", 0.195, 0.9579, 0.871], ["O", 0.7583, 0.1361, 0.7572], ["Ti", 0.6578, 0.6423, 0.9176], ["Ti", 0.2635, 0.6179, 0.6098], ["O", 0.2409, 0.3303, 0.5011], ["Ti", 0.4224, 0.567, 0.7691], ["Ti", 0.8438, 0.8823, 0.5399], ["Ti", 0.6881, 0.8083, 0.7201], ["Ti", 0.0769, 0.0662, 0.913], ["Sc", 0.3148, 0.3249, 0.6549], ["O", 0.5965, 0.6604, 0.4728], ["O", 0.7283, 0.4897, 0.8786], ["O", 0.5341, 0.9592, 0.616], ["Sc", 0.9999, 0.0483, 0.6397], ["O", 0.7436, 0.6528, 0.7319], ["O", 0.2085, 0.0129, 0.9477], ["O", 0.0253, 0.0004, 0.7938], ["O", 0.2199, 0.4826, 0.6413], ["O", 0.0242, 0.5834, 0.8056], ["O", 0.2956, 0.31, 0.5851], ["Ti", 0.9847, 0.9139, 0.7399], ["O", 0.9299, 0.9818, 0.4992], ["O", 0.1041, 0.8975, 0.64], ["O", 0.7219, 0.0056, 0.5607], ["O", 0.5315, 0.5981, 0.8859], ["O", 0.8099, 0.9036, 0.7335], ["O", 0.4379, 0.9957, 0.8874], ["Ti", 0.3997, 0.8679, 0.5892], ["Ti", 0.4576, 0.9681, 0.7567], ["Ti", 0.0884, 0.5821, 0.9182], ["O", 0.8217, 0.0137, 0.6415], ["O", 0.0309, 0.5735, 0.5009], ["O", 0.8919, 0.678, 0.6602], ["Ti", 0.0929, 0.8275, 0.5813], ["O", 0.2617, 0.7787, 0.5853], ["O", 0.7668, 0.2229, 0.6778], ["Ti", 0.2272, 0.848, 0.6807], ["O", 0.9622, 0.7682, 0.5463], ["O", 0.379, 0.8886, 0.975], ["O", 0.3412, 0.9787, 0.8002], ["O", 0.7934, 0.3382, 0.5998], ["Ti", 0.3378, 0.4107, 0.5355], ["O", 0.8411, 0.5822, 0.5755], ["O", 0.148, 0.9096, 0.5325], ["O", 0.2619, 0.3862, 0.7113], ["O", 0.2252, 0.5351, 0.9444], ["O", 0.5515, 0.0743, 0.798], ["O", 0.6668, 0.3466, 0.7995], ["O", 0.1093, 0.1163, 0.4757], ["O", 0.5784, 0.7166, 0.9582], ["Ti", 0.5388, 0.8021, 0.5054], ["O", 0.6336, 0.1412, 0.4667], ["Ti", 0.6954, 0.4815, 0.7582], ["O", 0.8627, 0.8631, 0.9824], ["Ti", 0.6843, 0.1819, 0.8036], ["O", 0.3306, 0.9257, 0.6407], ["Ti", 0.1136, 0.2747, 0.5825], ["O", 0.391, 0.8038, 0.4821], ["O", 0.2769, 0.5421, 0.5567], ["O", 0.6497, 0.4251, 0.7087], ["Ti", 0.6939, 0.9252, 0.6252], ["Ti", 0.904, 0.6144, 0.7146], ["O", 0.0949, 0.2153, 0.6336], ["O", 0.8055, 0.1348, 0.8404], ["O", 0.7714, 0.8089, 0.5909], ["O", 0.7393, 0.5361, 0.9553], ["Ti", 0.4545, 0.0143, 0.6692], ["Ti", 0.8258, 0.4251, 0.9191], ["O", 0.5828, 0.5616, 0.7934], ["Ti", 0.9922, 0.5846, 0.557], ["O", 0.5751, 0.1908, 0.8656], ["Ti", 0.6309, 0.1073, 0.5289], ["O", 0.5479, 0.9684, 0.502], ["O", 0.7466, 0.2293, 0.5229], ["O", 0.7309, 0.0121, 0.9404], ["O", 0.3368, 0.7634, 0.9042], ["Ti", 0.7765, 0.6632, 0.6222], ["O", 0.0907, 0.6577, 0.5957], ["Ti", 0.6655, 0.16, 0.915], ["Ti", 0.87, 0.318, 0.5521], ["O", 0.0245, 0.7024, 0.9485]]}, "structure_after_r2scan": {"lattice_angstrom": [[11.336, 0.0, 0.0], [0.0, 11.336, 0.0], [0.0, 0.0, 31.272]], "sites_fractional": [["Ga", 0.0016, 0.0171, 0.4462], ["Ga", 0.2138, 0.2307, 0.4552], ["Ga", 0.977, 0.4758, 0.459], ["Ga", 0.2806, 0.7659, 0.446], ["Ga", 0.5351, 0.0259, 0.4465], ["Ga", 0.7599, 0.2609, 0.4626], ["Ga", 0.5211, 0.5199, 0.4556], ["Ga", 0.7364, 0.7331, 0.4487], ["As", 0.1136, 0.3724, 0.4092], ["As", 0.3711, 0.1291, 0.4122], ["As", 0.1257, 0.8737, 0.4091], ["As", 0.374, 0.6113, 0.4066], ["As", 0.6333, 0.3802, 0.4122], ["As", 0.8671, 0.1356, 0.4071], ["As", 0.628, 0.8742, 0.4029], ["As", 0.877, 0.6174, 0.4098], ["Ga", 0.9976, 0.2496, 0.3617], ["Ga", 0.2535, 0.0023, 0.3635], ["Ga", 0.9994, 0.7464, 0.3636], ["Ga", 0.2426, 0.4925, 0.3627], ["Ga", 0.5018, 0.2549, 0.366], ["Ga", 0.753, 0.0033, 0.3611], ["Ga", 0.4963, 0.7466, 0.3618], ["Ga", 0.7493, 0.4994, 0.3629], ["As", 0.125, 0.125, 0.3172], ["As", 0.375, 0.375, 0.3172], ["As", 0.125, 0.625, 0.3172], ["As", 0.375, 0.875, 0.3172], ["As", 0.625, 0.125, 0.3172], ["As", 0.875, 0.375, 0.3172], ["As", 0.625, 0.625, 0.3172], ["As", 0.875, 0.875, 0.3172], ["Ga", 0.0, 0.0, 0.2719], ["Ga", 0.25, 0.25, 0.2719], ["Ga", 0.0, 0.5, 0.2719], ["Ga", 0.25, 0.75, 0.2719], ["Ga", 0.5, 0.0, 0.2719], ["Ga", 0.75, 0.25, 0.2719], ["Ga", 0.5, 0.5, 0.2719], ["Ga", 0.75, 0.75, 0.2719], ["As", 0.125, 0.375, 0.2266], ["As", 0.375, 0.125, 0.2266], ["As", 0.125, 0.875, 0.2266], ["As", 0.375, 0.625, 0.2266], ["As", 0.625, 0.375, 0.2266], ["As", 0.875, 0.125, 0.2266], ["As", 0.625, 0.875, 0.2266], ["As", 0.875, 0.625, 0.2266], ["Ga", 0.0, 0.25, 0.1813], ["Ga", 0.25, 0.0, 0.1813], ["Ga", 0.0, 0.75, 0.1813], ["Ga", 0.25, 0.5, 0.1813], ["Ga", 0.5, 0.25, 0.1813], ["Ga", 0.75, 0.0, 0.1813], ["Ga", 0.5, 0.75, 0.1813], ["Ga", 0.75, 0.5, 0.1813], ["As", 0.125, 0.125, 0.1359], ["As", 0.375, 0.375, 0.1359], ["As", 0.125, 0.625, 0.1359], ["As", 0.375, 0.875, 0.1359], ["As", 0.625, 0.125, 0.1359], ["As", 0.875, 0.375, 0.1359], ["As", 0.625, 0.625, 0.1359], ["As", 0.875, 0.875, 0.1359], ["Ga", 0.0005, 1.0, 0.0901], ["Ga", 0.2478, 0.2507, 0.0893], ["Ga", 0.0072, 0.4961, 0.0902], ["Ga", 0.2503, 0.7469, 0.0897], ["Ga", 0.4984, 0.004, 0.0909], ["Ga", 0.7487, 0.2486, 0.0913], ["Ga", 0.4982, 0.505, 0.0899], ["Ga", 0.7476, 0.7518, 0.091], ["As", 0.1272, 0.3723, 0.0408], ["As", 0.377, 0.1289, 0.0444], ["As", 0.1252, 0.8737, 0.0442], ["As", 0.3736, 0.6262, 0.0418], ["As", 0.6243, 0.3746, 0.0476], ["As", 0.874, 0.1262, 0.0445], ["As", 0.6193, 0.8771, 0.0456], ["As", 0.8805, 0.6275, 0.0486], ["Ga", 0.9833, 0.2586, 0.997], ["Ga", 0.2696, 0.9844, 0.0026], ["Ga", 0.9882, 0.757, 0.0007], ["Ga", 0.2807, 0.4716, 0.9964], ["Ga", 0.4888, 0.2699, 0.0001], ["Ga", 0.76, 0.9858, 0.0028], ["Ga", 0.4824, 0.7728, 0.9984], ["Ga", 0.7767, 0.4787, 0.0098], ["O", 0.6459, 0.985, 0.6838], ["Ti", 0.4565, 0.0931, 0.843], ["Ti", 0.7892, 0.0731, 0.6984], ["Ti", 0.97, 0.1413, 0.8187], ["O", 0.9679, 0.0407, 0.7028], ["O", 0.4705, 0.0897, 0.7195], ["O", 0.4239, 0.4013, 0.7802], ["O", 0.4796, 0.5886, 0.7141], ["Ti", 0.0257, 0.4383, 0.7787], ["Ti", 0.0799, 0.0396, 0.5321], ["O", 0.8769, 0.3713, 0.4867], ["O", 0.2015, 0.1293, 0.5584], ["O", 0.5099, 0.1754, 0.553], ["O", 0.6842, 0.7749, 0.6592], ["O", 0.9825, 0.4676, 0.9078], ["Ti", 0.5262, 0.536, 0.6605], ["O", 0.1778, 0.7871, 0.8056], ["O", 0.1531, 0.9036, 0.724], ["O", 0.3915, 0.3741, 0.9763], ["O", 0.8835, 0.4523, 0.6755], ["O", 0.5825, 0.8458, 0.756], ["O", 0.5768, 0.1955, 0.9585], ["O", 0.3374, 0.1944, 0.8328], ["O", 0.3906, 0.8899, 0.7106], ["O", 0.5213, 0.7694, 0.5578], ["O", 0.4707, 0.4436, 0.5033], ["Ti", 0.192, 0.6239, 0.8081], ["O", 0.0673, 0.1515, 0.8636], ["O", 0.9676, 0.9509, 0.9039], ["Sc", 0.5838, 0.4522, 0.8461], ["O", 0.2325, 0.6848, 0.6719], ["O", 0.1845, 0.4212, 0.8072], ["Ti", 0.8364, 0.8858, 0.9248], ["O", 0.4299, 0.6236, 0.6253], ["Ti", 0.3288, 0.9091, 0.9138], ["O", 0.9927, 0.9648, 0.5784], ["Ti", 0.3704, 0.1375, 0.5786], ["O", 0.4049, 0.415, 0.8666], ["O", 0.7478, 0.8119, 0.5006], ["O", 0.1771, 0.6137, 0.87], ["O", 0.9834, 0.742, 0.7352], ["O", 0.3711, 0.9859, 0.5569], ["O", 0.362, 0.6144, 0.8221], ["O", 0.0267, 0.4058, 0.5666], ["O", 0.7678, 0.7609, 0.9003], ["O", 0.2658, 0.5971, 0.7527], ["Ti", 0.7659, 0.3768, 0.6583], ["Ti", 0.3237, 0.3531, 0.8221], ["O", 0.6796, 0.5354, 0.6367], ["O", 0.0291, 0.1643, 0.9522], ["O", 0.7819, 0.2669, 0.9142], ["Ti", 0.2109, 0.5199, 0.7013], ["O", 0.3915, 0.1424, 0.6375], ["O", 0.8793, 0.3763, 0.9814], ["O", 0.4765, 0.3921, 0.6506], ["O", 0.9892, 0.2775, 0.7919], ["Sc", 0.3579, 0.5897, 0.8878], ["O", 0.8681, 0.4768, 0.7626], ["Ti", 0.1944, 0.9375, 0.8141], ["O", 0.0613, 0.5021, 0.7235], ["O", 0.9882, 0.1903, 0.5562], ["O", 0.2043, 0.9536, 0.8711], ["O", 0.7658, 0.1332, 0.7553], ["Ti", 0.6632, 0.6406, 0.9179], ["Ti", 0.2731, 0.6105, 0.609], ["O", 0.2438, 0.3251, 0.5014], ["Ti", 0.4315, 0.5592, 0.7691], ["Ti", 0.8522, 0.8769, 0.5394], ["Ti", 0.6992, 0.8048, 0.7192], ["Ti", 0.0824, 0.0637, 0.9131], ["Sc", 0.3234, 0.3176, 0.6543], ["O", 0.6021, 0.6565, 0.4721], ["O", 0.7369, 0.4869, 0.8781], ["O", 0.5423, 0.9521, 0.6158], ["Sc", 0.0113, 0.0414, 0.6387], ["O", 0.7545, 0.6497, 0.7314], ["O", 0.2131, 0.0095, 0.9474], ["O", 0.0388, 0.9963, 0.7926], ["O", 0.2284, 0.4754, 0.641], ["O", 0.0352, 0.5788, 0.8051], ["O", 0.3059, 0.3043, 0.5845], ["Ti", 0.996, 0.9105, 0.7391], ["O", 0.9386, 0.9751, 0.4989], ["O", 0.1142, 0.8901, 0.6385], ["O", 0.7315, 0.9986, 0.561], ["O", 0.5392, 0.5946, 0.8852], ["O", 0.8212, 0.9004, 0.7327], ["O", 0.4475, 0.9926, 0.888], ["Ti", 0.4089, 0.8632, 0.5878], ["Ti", 0.4689, 0.9636, 0.7563], ["Ti", 0.0947, 0.5803, 0.918], ["O", 0.8336, 0.0038, 0.641], ["O", 0.0392, 0.5688, 0.5], ["O", 0.9037, 0.6731, 0.6597], ["Ti", 0.1027, 0.8213, 0.5801], ["O", 0.2725, 0.7717, 0.5852], ["O", 0.779, 0.2159, 0.676], ["Ti", 0.2382, 0.842, 0.6793], ["O", 0.9714, 0.7622, 0.546], ["O", 0.3827, 0.8878, 0.9756], ["O", 0.3524, 0.9741, 0.7998], ["O", 0.8024, 0.3341, 0.599], ["Ti", 0.3445, 0.4046, 0.5345], ["O", 0.8518, 0.5751, 0.5757], ["O", 0.1577, 0.9027, 0.5316], ["O", 0.272, 0.3796, 0.7109], ["O", 0.231, 0.5342, 0.9445], ["O", 0.5623, 0.0695, 0.7981], ["O", 0.6767, 0.3425, 0.7994], ["O", 0.1136, 0.1118, 0.4748], ["O", 0.5813, 0.7133, 0.9582], ["Ti", 0.5454, 0.7984, 0.5041], ["O", 0.6362, 0.1407, 0.4673], ["Ti", 0.7063, 0.4757, 0.7582], ["O", 0.8659, 0.8626, 0.9826], ["Ti", 0.6955, 0.1774, 0.8024], ["O", 0.3395, 0.9216, 0.6397], ["Ti", 0.1223, 0.2691, 0.5815], ["O", 0.397, 0.8036, 0.4814], ["O", 0.2834, 0.5358, 0.5561], ["O", 0.6627, 0.4196, 0.7085], ["Ti", 0.7035, 0.9182, 0.6243], ["Ti", 0.9146, 0.6108, 0.7142], ["O", 0.1061, 0.2088, 0.6327], ["O", 0.8176, 0.1306, 0.8382], ["O", 0.7803, 0.801, 0.5904], ["O", 0.741, 0.5319, 0.9551], ["Ti", 0.4634, 0.0078, 0.6687], ["Ti", 0.8311, 0.4223, 0.9192], ["O", 0.5918, 0.5564, 0.7929], ["Ti", 0.0019, 0.5793, 0.5562], ["O", 0.5835, 0.1876, 0.8656], ["Ti", 0.6401, 0.1011, 0.529], ["O", 0.5571, 0.9652, 0.5019], ["O", 0.7564, 0.2215, 0.523], ["O", 0.734, 0.0111, 0.9407], ["O", 0.346, 0.7609, 0.9046], ["Ti", 0.7868, 0.6561, 0.622], ["O", 0.1008, 0.6514, 0.5953], ["Ti", 0.6688, 0.1594, 0.9161], ["Ti", 0.8787, 0.3134, 0.5512], ["O", 0.0312, 0.6999, 0.9486]]}, "definitions": "The barrier for holes is the channel's valence edge less the insulator's, and that for electrons is the insulator's conduction edge less the channel's. By our own rule, the glass's valence edge passes over one filled level for every 20 anions, which in oxides usually puts it 0.2 to 0.7 eV under the highest, and with nitrogen can put it further. Its conduction edge passes over up to as many empty levels that are spread over fewer than ten atoms.", "run_times": ["r²SCAN and HSE06 on the channel's crystal in our DFT code (8 atoms): 46 s on 16 vCPUs (Intel Xeon).", "melt, quench and vibrations of the glass with PET-MAD, 6 runs (106 atoms): 1,578 to 1,669 s each on 4 vCPUs (AMD EPYC).", "r²SCAN relaxation of the glass in our DFT code, 6 runs (106 atoms): 140 to 824 s each on 16 vCPUs (AMD EPYC, Intel Xeon).", "levels of the glass in our DFT code, once with HSE06 and twice with dielectric-dependent PBE0, 6 runs (106 atoms): 296 to 1,146 s each on 16 vCPUs (AMD EPYC, Intel Xeon).", "melt and quench of the insulator on the channel with PET-MAD, 10 runs (230 atoms): 1,142 to 4,284 s each on 16 vCPUs (AMD EPYC).", "r²SCAN relaxation of the stack in our DFT code, 10 runs (230 atoms): 232 to 884 s each on 16 vCPUs (AMD EPYC, Intel Xeon)."]}